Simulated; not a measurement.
{"formula": "ScPt5Al", "space_group": "P4/mmm", "property": "electric field gradients and quadrupole couplings", "method": {"name": "r²SCAN", "program": "dft", "known_error": "These runs use's own PAW data, which differ from the ground state's."}, "notes": ["The gradients are for atoms at rest. Vzz is the tensor's principal value of largest size. A coupling is the size of eQVzz/h, for the isotope's tabulated quadrupole moment Q (Stone, IAEA, INDC(NDS)-0833, 2021). A site's number counts its element's sites in the structure's order.", "Spin–orbit coupling is left out, which can move the gradients at and beside Pt. In our tests it moved some heavy elements' by next to nothing, and Bi's in Bi₂Se₃ by over half."], "caution": "Some of these results are doubtful; see the notes after them.", "values": {"sites": {"Sc": {"Vzz_1e21_V_per_m2": -1.01, "asymmetry": 0.0, "isotope": "45Sc", "quadrupole_coupling_size_MHz": 5.37, "highest_NQR_line_MHz": 1.15}, "Pt1": {"Vzz_1e21_V_per_m2": -18.3, "asymmetry": 0.0, "Vzz_axis": "along c"}, "Pt2": {"Vzz_1e21_V_per_m2": -9.84, "asymmetry": 0.44, "Vzz_axis": "at right angles to c"}, "Al": {"Vzz_1e21_V_per_m2": 0.05, "asymmetry": 0.0, "isotope": "27Al", "quadrupole_coupling_size_MHz": 0.187, "highest_NQR_line_MHz": 0.056}}}, "structure": {"cell": {"a": 3.962, "c": 7.144}, "sites": [["Sc", "1a", 0, 0, 0], ["Pt", "1c", 0.5, 0.5, 0], ["Pt", "4i", 0, 0.5, 0.2845], ["Al", "1d", 0.5, 0.5, 0.5]], "relaxed_in": "r²SCAN", "starting_structure": "a calculated one from the Alexandria database"}, "ground_state": {"method": "r²SCAN", "program": "dft", "energy_above_hull_meV_per_atom": 72, "magnetic_order": "none"}, "notes_on_the_results": {"notes": ["By Löwdin's projections in the DFT code, Pt1's d orbitals hold 9.06 electrons, and dxy + dx²−y² − (dxz + dyz)/2 − dz² is +0.05, with z along the axis of Vzz; Pt2's d orbitals hold 9.03 electrons, and dxy + dx²−y² − (dxz + dyz)/2 − dz² is +0.09, with z along the axis of Vzz. These counts move charge from anions to cations, so they compare only between sites with like neighbours, and to about 0.03 electron. A positive imbalance makes Vzz more positive, but uneven p orbitals, which aren't counted, often outweigh it.", "The gradient at Pt1 and Pt2 is what is left of large parts that cancel.", "At Sc and Al, a coarser mesh of k-points may change the gradient by up to a quarter, or by 0.04 × 10²¹ V/m² where it is small.", "We haven't compared a gradient at Pt1 and Pt2 with measurement, so the known error doesn't cover it."]}, "run_times": {"this_property": ["r²SCAN single point with electric field gradients (7 atoms, 3,584 k-points): 63 s on 4 vCPUs (Intel Xeon).", "r²SCAN single point with electric field gradients on a coarser k-mesh as a check (7 atoms, 1,536 k-points): 45 s on 4 vCPUs (Intel Xeon).", "r²SCAN single point (7 atoms, 810 k-points): 21 s on 4 vCPUs (Intel Xeon).", "Together these used 8.6 vCPU-minutes."]}}